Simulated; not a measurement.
{"formula": "Fr2VTeSe2", "space_group": "C2/m", "property": "band gap", "method": {"name": "HSE06, without phonons or spin–orbit coupling, but for the values that name the coupling", "program": "dft", "known_error": "In our tests on 44 magnetic insulators of 3d metals, HSE06 missed the measured gap, mostly an edge of absorption, by 0.7 eV on average, and was usually too wide."}, "notes": ["Whether the gap is direct is judged in the zone of the magnetic cell, which is twice as large as the crystal's primitive cell and folds its bands.", "HSE06 can open a false gap in a magnetic chalcogenide, pnictide or intermetallic compound of V, Cr, Fe, Co or Ni that is really a metal, or make a real gap far too wide: in one of our tests three times the measured one.", "That is with the moments along c, and is only an estimate, since a magnet's band edges may be other states in the two methods.", "The remaining notes are on the crystal's structure and ground state.", "Nearly all the compounds of Fr from which the hull is built are copies of like elements' compounds, so a missing competing phase is likelier than usual.", "r²SCAN+rVV10 can choose the wrong magnetic order, or give one to a crystal that really has none."], "values": {"band_gap_eV": 2.01, "gap_type": "indirect, but nearly direct", "least_direct_gap_eV": 2.03, "band_gap_with_spin_orbit_eV": 2.0, "sizes_of_the_largest_moments_within_atomic_spheres_μB": {"V": 0.82}}, "structure": {"cell": {"a": 14.577, "b": 7.684, "c": 10.603, "beta": 125.24}, "sites": [["Fr", "4i", 0.0733, 0, 0.3542], ["Fr", "4i", 0.2751, 0, 0.1646], ["V", "4i", 0.3996, 0, 0.8441], ["Te", "4i", 0.4, 0, 0.6082], ["Se", "4g", 0, 0.2552, 0], ["Se", "4i", 0.2217, 0, 0.7797]], "relaxed_in": "r²SCAN+rVV10", "starting_structure": "a guess, made by putting other elements into another crystal's structure, with its cell estimated from like compounds, by learned potentials and a fit to DFT's volumes"}, "ground_state": {"method": "r²SCAN+rVV10", "program": "dft", "energy_above_hull_meV_per_atom": 23, "band_gap_eV": 0.84, "band_gap_with_spin_orbit_eV": 0.83, "magnetic_order": "antiferromagnetic"}, "notes_on_the_results": {"notes": ["The gap with spin–orbit coupling is HSE06's, less the 0.01 eV that the coupling takes from the gap in r²SCAN+rVV10 on this structure."]}, "run_times": {"this_property": ["HSE06 single point with band energies (24 atoms, 6 k-points, bands at 1 k-point, spin-polarised): 61 s on 32 vCPUs (Intel Xeon)."]}}